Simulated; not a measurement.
{"series": "I on O in β-Ga₂O₃", "what_changes": "the dopant's concentration, and with it the shape of its ordered array", "about": "These values are gathered from the members' own records, and the series may have further members that aren't given here. A pair of members is compared in the methods that have both. The methods disagree on it if two put it in opposite orders, each by more than any stated margin, and it's otherwise too close to tell if one is within that margin. Signs are counted likewise. A percentage is null where the mean size is within the margin. Agreement between methods doesn't show that they're right.", "quantities": [{"quantity": "free electrons for each dopant, with holes negative", "methods_and_checks": ["Plane-wave PAW calculations in VASP 6.6.1 (our patched build) of ordered supercells with the undoped lattice, on r²SCAN's structures (with rVV10 in a layered host), with no spin–orbit coupling. Our own script unfolds their bands onto the host's."], "members": [{"member": "1.11% of the O sites (6.3×10²⁰ cm⁻³)", "note": "It takes the site O 4i, beside 3 Ga (1 of them tetrahedral).", "r²SCAN": 1.0, "TASK": 1.0, "LAK": 1.0}, {"member": "2.78% of the O sites (1.6×10²¹ cm⁻³)", "note": "It takes the site O 4i, beside 3 Ga (1 of them tetrahedral). In HSE06, r²SCAN, TASK and LAK its effect on the Fermi level is uncertain. In r²SCAN, TASK and LAK a band edge isn't well defined.", "HSE06": 1.0, "r²SCAN": 1.0, "TASK": 1.0, "LAK": 1.0}, {"member": "5.56% of the O sites (3.2×10²¹ cm⁻³)", "note": "It takes the site O 4i, beside 3 Ga (1 of them tetrahedral). In HSE06, r²SCAN, TASK and LAK a band edge isn't well defined. In HSE06, r²SCAN, TASK and LAK it mixes so much with the band that its mass is rough.", "HSE06": 1.0, "r²SCAN": 1.0, "TASK": 1.0, "LAK": 1.0}], "agreement": {"margin": 0.15, "all methods": {"on_each_member's_sign": {"agree": 3, "disagree": 0}, "on_each_pair's_order": {"agree": 0, "disagree": 0, "too_close_to_tell": 3}}, "TASK against r²SCAN": {"on_each_member's_sign": {"agree": 3, "disagree": 0}, "on_each_pair's_order": {"agree": 0, "disagree": 0, "too_close_to_tell": 3}, "mean_difference": 0.0, "mean_absolute_difference_as_percent_of_the_mean_size": 0.0, "mean_absolute_difference_in_changes_between_members_as_percent_of_their_mean_size": null}, "LAK against r²SCAN": {"on_each_member's_sign": {"agree": 3, "disagree": 0}, "on_each_pair's_order": {"agree": 0, "disagree": 0, "too_close_to_tell": 3}, "mean_difference": 0.0, "mean_absolute_difference_as_percent_of_the_mean_size": 0.0, "mean_absolute_difference_in_changes_between_members_as_percent_of_their_mean_size": null}, "HSE06 against r²SCAN": {"on_each_member's_sign": {"agree": 2, "disagree": 0}, "on_each_pair's_order": {"agree": 0, "disagree": 0, "too_close_to_tell": 1}, "mean_difference": 0.0, "mean_absolute_difference_as_percent_of_the_mean_size": 0.0, "mean_absolute_difference_in_changes_between_members_as_percent_of_their_mean_size": null}}}, {"quantity": "the change in the gap between the host's band edges, at the undoped lattice, in eV", "methods_and_checks": ["Plane-wave PAW calculations in VASP 6.6.1 (our patched build) of ordered supercells with the undoped lattice, on r²SCAN's structures (with rVV10 in a layered host), with no spin–orbit coupling. Our own script unfolds their bands onto the host's. None of these functionals has the carriers' dynamical screening, which narrows a real doped crystal's gap, and only the hybrid has part of their exchange. The gap's narrowing by carriers missed our check: for Si in β-Ga₂O₃ and Zn in GaAs, HSE06 gave only about 12% of that inferred from measurements, and the meta-GGAs about 5%. For 11 isovalent dopants in tetrahedral hosts and In₂O₃, HSE06's change of gap, with the lattice free, always had the measured sign, and a median error of 0.02 eV, or 18% (15 to 34% in the meta-GGAs). It missed our check on the differences between one host's dopants. The array's shape matters. For 147 dopants in two shapes of cell, scaled to one concentration, r²SCAN's change of gap differed by a median of 0.012 eV (28% of it), and for one in ten by over 0.04 eV, or more than its own size. The edges are the host's own, at a point 0.70 Å⁻¹ from Γ and at Γ, and each is the mean of any states that the dopant splits, at one k-point of the cell. Its own states, a split-off one or another valley may lie further into the gap."], "members": [{"member": "1.11% of the O sites (6.3×10²⁰ cm⁻³)", "note": "It takes the site O 4i, beside 3 Ga (1 of them tetrahedral).", "r²SCAN": 0.066, "TASK": 0.036, "LAK": 0.073}, {"member": "2.78% of the O sites (1.6×10²¹ cm⁻³)", "note": "It takes the site O 4i, beside 3 Ga (1 of them tetrahedral). In HSE06, r²SCAN, TASK and LAK its effect on the Fermi level is uncertain. In r²SCAN, TASK and LAK a band edge isn't well defined.", "HSE06": -0.004}, {"member": "5.56% of the O sites (3.2×10²¹ cm⁻³)", "note": "It takes the site O 4i, beside 3 Ga (1 of them tetrahedral). In HSE06, r²SCAN, TASK and LAK a band edge isn't well defined. In HSE06, r²SCAN, TASK and LAK it mixes so much with the band that its mass is rough."}]}, {"quantity": "the change in the gap once the lattice is free, in eV", "methods_and_checks": ["Plane-wave PAW calculations in VASP 6.6.1 (our patched build) of ordered supercells with the undoped lattice, on r²SCAN's structures (with rVV10 in a layered host), with no spin–orbit coupling. Our own script unfolds their bands onto the host's. None of these functionals has the carriers' dynamical screening, which narrows a real doped crystal's gap, and only the hybrid has part of their exchange. The gap's narrowing by carriers missed our check: for Si in β-Ga₂O₃ and Zn in GaAs, HSE06 gave only about 12% of that inferred from measurements, and the meta-GGAs about 5%. For 11 isovalent dopants in tetrahedral hosts and In₂O₃, HSE06's change of gap, with the lattice free, always had the measured sign, and a median error of 0.02 eV, or 18% (15 to 34% in the meta-GGAs). It missed our check on the differences between one host's dopants. The array's shape matters. For 147 dopants in two shapes of cell, scaled to one concentration, r²SCAN's change of gap differed by a median of 0.012 eV (28% of it), and for one in ten by over 0.04 eV, or more than its own size. The edges are the host's own, at a point 0.70 Å⁻¹ from Γ and at Γ, and each is the mean of any states that the dopant splits, at one k-point of the cell. Its own states, a split-off one or another valley may lie further into the gap. To that is added the undoped host's change of gap, in r²SCAN, under the strain that would free the doped cell."], "members": [{"member": "1.11% of the O sites (6.3×10²⁰ cm⁻³)", "note": "It takes the site O 4i, beside 3 Ga (1 of them tetrahedral).", "r²SCAN": -0.066, "TASK": -0.096, "LAK": -0.059}, {"member": "2.78% of the O sites (1.6×10²¹ cm⁻³)", "note": "It takes the site O 4i, beside 3 Ga (1 of them tetrahedral). In HSE06, r²SCAN, TASK and LAK its effect on the Fermi level is uncertain. In r²SCAN, TASK and LAK a band edge isn't well defined.", "HSE06": -0.316}, {"member": "5.56% of the O sites (3.2×10²¹ cm⁻³)", "note": "It takes the site O 4i, beside 3 Ga (1 of them tetrahedral). In HSE06, r²SCAN, TASK and LAK a band edge isn't well defined. In HSE06, r²SCAN, TASK and LAK it mixes so much with the band that its mass is rough."}]}, {"quantity": "the Fermi level's depth into the conduction band, in eV", "methods_and_checks": ["Plane-wave PAW calculations in VASP 6.6.1 (our patched build) of ordered supercells with the undoped lattice, on r²SCAN's structures (with rVV10 in a layered host), with no spin–orbit coupling. Our own script unfolds their bands onto the host's. The rise of the absorption edge, or of the Fermi level over the valence edge, missed our check: for 10 donors in oxides and GaN, HSE06's was always above the measured one, by a median of 0.24 eV, or 82%, and the meta-GGAs' by 0.23 to 0.29 eV. It had the right order in 39 of the 41 pairs of one lab's samples that differ by over 0.05 eV. Between two shapes of cell, for 120 donors and acceptors in r²SCAN, the dopant's effect on the Fermi level differed by a median of 0.006 eV (2% of its depth), and for one in ten by over 0.04 eV (9%). Its effect on the mass differed by under 4% of the mass for nine in ten."], "members": [{"member": "1.11% of the O sites (6.3×10²⁰ cm⁻³)", "note": "It takes the site O 4i, beside 3 Ga (1 of them tetrahedral).", "r²SCAN": 0.835, "TASK": 0.771, "LAK": 0.814}, {"member": "2.78% of the O sites (1.6×10²¹ cm⁻³)", "note": "It takes the site O 4i, beside 3 Ga (1 of them tetrahedral). In HSE06, r²SCAN, TASK and LAK its effect on the Fermi level is uncertain. In r²SCAN, TASK and LAK a band edge isn't well defined.", "HSE06": 1.441, "r²SCAN": 1.366, "TASK": 1.286, "LAK": 1.341}, {"member": "5.56% of the O sites (3.2×10²¹ cm⁻³)", "note": "It takes the site O 4i, beside 3 Ga (1 of them tetrahedral). In HSE06, r²SCAN, TASK and LAK a band edge isn't well defined. In HSE06, r²SCAN, TASK and LAK it mixes so much with the band that its mass is rough.", "HSE06": 1.818, "r²SCAN": 1.702, "TASK": 1.581, "LAK": 1.675}], "agreement": {"margin": 0.03, "all methods": {"on_each_member's_sign": {"agree": 3, "disagree": 0}, "on_each_pair's_order": {"agree": 3, "disagree": 0}}, "TASK against r²SCAN": {"on_each_member's_sign": {"agree": 3, "disagree": 0}, "on_each_pair's_order": {"agree": 3, "disagree": 0}, "mean_difference": -0.0883, "mean_absolute_difference_as_percent_of_the_mean_size": 6.8, "mean_absolute_difference_in_changes_between_members_as_percent_of_their_mean_size": 6.6}, "LAK against r²SCAN": {"on_each_member's_sign": {"agree": 3, "disagree": 0}, "on_each_pair's_order": {"agree": 3, "disagree": 0}, "mean_difference": -0.0243, "mean_absolute_difference_as_percent_of_the_mean_size": 1.9, "mean_absolute_difference_in_changes_between_members_as_percent_of_their_mean_size": 0.7}, "HSE06 against r²SCAN": {"on_each_member's_sign": {"agree": 2, "disagree": 0}, "on_each_pair's_order": {"agree": 1, "disagree": 0}, "mean_difference": 0.0955, "mean_absolute_difference_as_percent_of_the_mean_size": 6.2, "mean_absolute_difference_in_changes_between_members_as_percent_of_their_mean_size": 12.2}}}, {"quantity": "the electrons' optical mass, in free electron masses", "methods_and_checks": ["Plane-wave PAW calculations in VASP 6.6.1 (our patched build) of ordered supercells with the undoped lattice, on r²SCAN's structures (with rVV10 in a layered host), with no spin–orbit coupling. Our own script unfolds their bands onto the host's. The masses missed our check against measured plasma energies: for 10 pairs of host and dopant, HSE06's median error was 32%, and the meta-GGAs' 19 to 34%. In HSE06, Mo in In₂O₃ got no mass, and counts as a miss. P in Ge was within 1%, Sn in In₂O₃ about 10% too light, C in GaAs 45% too heavy, and Nb in SrTiO₃ 65% too light. Two labs' masses for Al in ZnO themselves differ by a factor of 1.8. Between two shapes of cell, for 120 donors and acceptors in r²SCAN, the dopant's effect on the Fermi level differed by a median of 0.006 eV (2% of its depth), and for one in ten by over 0.04 eV (9%). Its effect on the mass differed by under 4% of the mass for nine in ten."], "members": [{"member": "1.11% of the O sites (6.3×10²⁰ cm⁻³)", "note": "It takes the site O 4i, beside 3 Ga (1 of them tetrahedral).", "r²SCAN": 0.39, "TASK": 0.406, "LAK": 0.394}, {"member": "2.78% of the O sites (1.6×10²¹ cm⁻³)", "note": "It takes the site O 4i, beside 3 Ga (1 of them tetrahedral). In HSE06, r²SCAN, TASK and LAK its effect on the Fermi level is uncertain. In r²SCAN, TASK and LAK a band edge isn't well defined.", "HSE06": 0.447, "r²SCAN": 0.482, "TASK": 0.49, "LAK": 0.481}, {"member": "5.56% of the O sites (3.2×10²¹ cm⁻³)", "note": "It takes the site O 4i, beside 3 Ga (1 of them tetrahedral). In HSE06, r²SCAN, TASK and LAK a band edge isn't well defined. In HSE06, r²SCAN, TASK and LAK it mixes so much with the band that its mass is rough.", "HSE06": 0.591, "r²SCAN": 0.659, "TASK": 0.683, "LAK": 0.651}], "agreement": {"margin": 0.05, "all methods": {"on_each_member's_sign": {"agree": 3, "disagree": 0}, "on_each_pair's_order": {"agree": 3, "disagree": 0}}, "TASK against r²SCAN": {"on_each_member's_sign": {"agree": 3, "disagree": 0}, "on_each_pair's_order": {"agree": 3, "disagree": 0}, "mean_difference": 0.016, "mean_absolute_difference_as_percent_of_the_mean_size": 3.1, "mean_absolute_difference_in_changes_between_members_as_percent_of_their_mean_size": 5.9}, "LAK against r²SCAN": {"on_each_member's_sign": {"agree": 3, "disagree": 0}, "on_each_pair's_order": {"agree": 3, "disagree": 0}, "mean_difference": -0.00167, "mean_absolute_difference_as_percent_of_the_mean_size": 0.8, "mean_absolute_difference_in_changes_between_members_as_percent_of_their_mean_size": 4.5}, "HSE06 against r²SCAN": {"on_each_member's_sign": {"agree": 2, "disagree": 0}, "on_each_pair's_order": {"agree": 1, "disagree": 0}, "mean_difference": -0.0515, "mean_absolute_difference_as_percent_of_the_mean_size": 9.0, "mean_absolute_difference_in_changes_between_members_as_percent_of_their_mean_size": 18.6}}}, {"quantity": "the electrons' optical mass over that of the undoped host's rigid bands with as many, less one, in %", "methods_and_checks": ["Plane-wave PAW calculations in VASP 6.6.1 (our patched build) of ordered supercells with the undoped lattice, on r²SCAN's structures (with rVV10 in a layered host), with no spin–orbit coupling. Our own script unfolds their bands onto the host's. Between two shapes of cell, for 120 donors and acceptors in r²SCAN, the dopant's effect on the Fermi level differed by a median of 0.006 eV (2% of its depth), and for one in ten by over 0.04 eV (9%). Its effect on the mass differed by under 4% of the mass for nine in ten."], "members": [{"member": "1.11% of the O sites (6.3×10²⁰ cm⁻³)", "note": "It takes the site O 4i, beside 3 Ga (1 of them tetrahedral).", "r²SCAN": 0.0, "TASK": 0.0, "LAK": 0.0}, {"member": "2.78% of the O sites (1.6×10²¹ cm⁻³)", "note": "It takes the site O 4i, beside 3 Ga (1 of them tetrahedral). In HSE06, r²SCAN, TASK and LAK its effect on the Fermi level is uncertain. In r²SCAN, TASK and LAK a band edge isn't well defined.", "HSE06": -4.0, "r²SCAN": -1.0, "TASK": 0.0, "LAK": 0.0}, {"member": "5.56% of the O sites (3.2×10²¹ cm⁻³)", "note": "It takes the site O 4i, beside 3 Ga (1 of them tetrahedral). In HSE06, r²SCAN, TASK and LAK a band edge isn't well defined. In HSE06, r²SCAN, TASK and LAK it mixes so much with the band that its mass is rough.", "HSE06": 5.0, "r²SCAN": 11.0, "TASK": 15.0, "LAK": 11.0}], "agreement": {"margin": 8.0, "all methods": {"on_each_member's_sign": {"agree": 0, "disagree": 0, "too_close_to_tell": 3}, "on_each_pair's_order": {"agree": 2, "disagree": 0, "too_close_to_tell": 1}}, "TASK against r²SCAN": {"on_each_member's_sign": {"agree": 1, "disagree": 0, "too_close_to_tell": 2}, "on_each_pair's_order": {"agree": 2, "disagree": 0, "too_close_to_tell": 1}, "mean_difference": 1.67, "mean_absolute_difference_as_percent_of_the_mean_size": null, "mean_absolute_difference_in_changes_between_members_as_percent_of_their_mean_size": null}, "LAK against r²SCAN": {"on_each_member's_sign": {"agree": 1, "disagree": 0, "too_close_to_tell": 2}, "on_each_pair's_order": {"agree": 2, "disagree": 0, "too_close_to_tell": 1}, "mean_difference": 0.333, "mean_absolute_difference_as_percent_of_the_mean_size": null, "mean_absolute_difference_in_changes_between_members_as_percent_of_their_mean_size": null}, "HSE06 against r²SCAN": {"on_each_member's_sign": {"agree": 0, "disagree": 0, "too_close_to_tell": 2}, "on_each_pair's_order": {"agree": 1, "disagree": 0}, "mean_difference": -4.5, "mean_absolute_difference_as_percent_of_the_mean_size": null, "mean_absolute_difference_in_changes_between_members_as_percent_of_their_mean_size": 25.0}}}, {"quantity": "the rise of the vertical absorption edge with electrons, at the undoped lattice, in eV", "methods_and_checks": ["Plane-wave PAW calculations in VASP 6.6.1 (our patched build) of ordered supercells with the undoped lattice, on r²SCAN's structures (with rVV10 in a layered host), with no spin–orbit coupling. Our own script unfolds their bands onto the host's. None of these functionals has the carriers' dynamical screening, which narrows a real doped crystal's gap, and only the hybrid has part of their exchange. The rise of the absorption edge, or of the Fermi level over the valence edge, missed our check: for 10 donors in oxides and GaN, HSE06's was always above the measured one, by a median of 0.24 eV, or 82%, and the meta-GGAs' by 0.23 to 0.29 eV. It had the right order in 39 of the 41 pairs of one lab's samples that differ by over 0.05 eV."], "members": [{"member": "1.11% of the O sites (6.3×10²⁰ cm⁻³)", "note": "It takes the site O 4i, beside 3 Ga (1 of them tetrahedral).", "r²SCAN": 0.903, "TASK": 0.809, "LAK": 0.888}, {"member": "2.78% of the O sites (1.6×10²¹ cm⁻³)", "note": "It takes the site O 4i, beside 3 Ga (1 of them tetrahedral). In HSE06, r²SCAN, TASK and LAK its effect on the Fermi level is uncertain. In r²SCAN, TASK and LAK a band edge isn't well defined.", "HSE06": 1.451}, {"member": "5.56% of the O sites (3.2×10²¹ cm⁻³)", "note": "It takes the site O 4i, beside 3 Ga (1 of them tetrahedral). In HSE06, r²SCAN, TASK and LAK a band edge isn't well defined. In HSE06, r²SCAN, TASK and LAK it mixes so much with the band that its mass is rough."}]}, {"quantity": "the lattice's mean linear strain over the dopants' density, in Å³", "methods_and_checks": ["r²SCAN in VASP 6.6.1 (our patched build): the stress of an ordered supercell, relaxed at the undoped lattice, over the host's stiffness. Against measured lattices, for 17 dopants in Si, Ge, diamond, GaAs, GaSb and two oxides, the median error in the strain over the dopants' density was 0.25 Å³, or 9%, with every sign right, which passed our check. In those oxides, Nb's in SrTiO₃ was 1% too large, and Sn's in In₂O₃ 37% too small. It has no layered host."], "members": [{"member": "1.11% of the O sites (6.3×10²⁰ cm⁻³)", "note": "It takes the site O 4i, beside 3 Ga (1 of them tetrahedral).", "r²SCAN": 8.56}, {"member": "2.78% of the O sites (1.6×10²¹ cm⁻³)", "note": "It takes the site O 4i, beside 3 Ga (1 of them tetrahedral). In HSE06, r²SCAN, TASK and LAK its effect on the Fermi level is uncertain. In r²SCAN, TASK and LAK a band edge isn't well defined.", "r²SCAN": 8.07}, {"member": "5.56% of the O sites (3.2×10²¹ cm⁻³)", "note": "It takes the site O 4i, beside 3 Ga (1 of them tetrahedral). In HSE06, r²SCAN, TASK and LAK a band edge isn't well defined. In HSE06, r²SCAN, TASK and LAK it mixes so much with the band that its mass is rough.", "r²SCAN": 8.62}]}]}